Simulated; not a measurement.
{"formula": "KEuVO4", "space_group": "Cmcm", "property": "magnetic ground state among collinear orders", "method": {"name": "r²SCAN", "program": "dft", "known_error": "On compounds whose moments are Eu's in our tests, it told rightly whether a magnet has a net moment or is an antiferromagnet in 40 of 65, gave a net moment to 25 of the 51 antiferromagnets, and gave moments to all 6 that have no magnetic order. Its competing phases and elements may have used any of our builds. Put on one zero, their energies agreed within 0.13 meV per atom in nine of ten, but about one magnetic run in fifty ended in another state."}, "notes": ["The moments are spins alone, and a site's is that within a sphere whose radius is about 0.4 of its atom's shortest bond.", "r²SCAN can make the volume of a compound of divalent Eu 5% too small.", "r²SCAN puts europium's filled 4f states too high, so the real gap may be much wider than r²SCAN's."], "caution": "Some of these results are doubtful; see the notes after them.", "values": {"magnetic_order": "ferromagnetic", "kind_of_order_is_decided_in_this_method": true, "net_moment_μB_per_formula_unit": 7.0, "magnetisation_T": 0.73, "site_moments_μB": {"Eu": 6.59, "V": 0.16}, "list_of_orders": [{"order": "parallel spins", "energy_meV_per_magnetic_atom": 0}, {"order": "spins opposed in half of the Eu–Eu pairs at 3.86 Å and none at 5.73 Å", "energy_meV_per_magnetic_atom": 7.0}, {"order": "spins opposed in half of the Eu–Eu pairs at 3.86 Å and 1/4 at 5.73 Å", "energy_meV_per_magnetic_atom": 9.4}, {"order": "spins opposed in none of the Eu–Eu pairs at 3.86 Å and half at 5.73 Å", "energy_meV_per_magnetic_atom": 10.3}, {"order": "spins opposed in all of the Eu–Eu pairs at 3.86 Å and all at 5.73 Å", "energy_meV_per_magnetic_atom": 14.1}]}, "structure": {"cell": {"a": 5.922, "b": 9.813, "c": 7.727}, "sites": [["K", "4c", 0, 0.3145, 0.25], ["Eu", "4a", 0, 0, 0], ["V", "4c", 0, 0.6565, 0.25], ["O", "8f", 0, 0.2389, 0.5747], ["O", "8g", 0.2417, 0.5524, 0.25]], "relaxed_in": "r²SCAN", "starting_structure": "a calculated one from the Open Quantum Materials Database"}, "ground_state": {"method": "r²SCAN", "program": "dft", "energy_above_hull_meV_per_atom": 42}, "notes_on_the_results": {"notes": ["By their coarse meshes of k-points, the list's energies can be several meV off.", "The crystal lies 42 meV per atom above another structure of this formula, one built by analogy with a form of KSrVO₄, in space group P2_12_12_1.", "This is the lowest state found from ten collinear starts. The list's distances and energies, per Eu, are from rougher runs with fewer k-points, on the structure relaxed from parallel spins. With the full k-points, and relaxed only where that promised a gain, the best other state of short period (spins opposed in none of the pairs at 3.86 Å and half at 5.73 Å) lies 10.3 meV per Eu higher. An order that turns over less often, as with two layers up and two down, or unevenly, as with one spin in four, lies closer to parallel spins, at +6.5 meV per Eu with the full k-points, but isn't counted as the best other state. At least one more order whose period is longer than the shortest in its direction lies closer too, and isn't counted either. The list leaves out further states, from +12.4 up."]}}